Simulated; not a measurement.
{"formula": "C11H11BrN2O2", "space_group": "P2_1", "property": "relaxed structure and formation energy", "method": {"name": "r²SCAN+rVV10", "program": "dft", "known_error": "On molecular and organic crystals with hydrogen in our tests, none with a Hubbard U, it put 14 formation energies 0.1 eV per atom below their measured enthalpies, and made volumes 5% too small, on average. Its competing phases and elements may have used any of our builds. Put on one zero, their energies agreed within 0.13 meV per atom in nine of ten, but about one magnetic run in fifty ended in another state."}, "notes": ["The hull is built from a list of measured and predicted phases of these elements, in the same method. Most of those were relaxed by a learned potential and then loosely by DFT, which in a few left the potential's cell as it was.", "The formation energy leaves out zero-point energy, which matters with so much hydrogen, and in our tests those of compounds rich in N–H bonds lay 0.06 to 0.19 eV per atom below their measured enthalpies.", "The cohesive energy is relative to free atoms, and not to free molecules.", "An organic compound can lie far above the hull and still keep, since its bonds change only over high barriers.", "The groups are judged by their atoms' distances, and leave out bonds to metals.", "A label such as C1 counts that element's sites, in the structure's order.", "The formation energy is relative to graphite, H₂ molecules, O₂ molecules, N₂ molecules and solid Br₂.", "Our list of phases has no other structure of this formula, so none was compared."], "caution": "Some of these results are doubtful; see the notes after them.", "values": {"formation_energy_eV_per_atom": -0.098, "energy_above_hull_meV_per_atom": 329, "cohesive_energy_eV_per_atom": 4.81, "band_gap_eV": 1.69, "gap_is_direct": true, "least_direct_gap_eV": 1.69, "density_g_per_cm3": 1.82, "volume_Å3_per_atom": 9.57, "magnetic_order": "none", "covalent_groups_of_non_metals_per_formula_unit": {"C11H11BrN2O2": 1}, "dimensions_of_bonding": 0, "is_polar": true, "nearest_neighbours_Å": {"H–N": 1.01, "C–H": 1.08, "O–N": 1.23, "C–N": 1.36, "C–C": 1.37, "C–Br": 1.99}, "neighbours": {"C1 and C4": "3 C at 1.37 to 1.49 Å", "C2 and C5": "2 H at 1.09 to 1.10 Å (107° apart) and 2 C at 1.49 to 1.53 Å (C–C–C 113 to 115°)", "C3": "1 H at 1.08 Å, 1 C at 1.37 Å and 1 N at 1.38 Å (C–C–N 110°)", "C6 and C10": "1 N at 1.36 to 1.44 Å and 2 C at 1.39 to 1.43 Å", "C7, C8 and C11": "1 H at 1.08 Å and 2 C at 1.38 to 1.41 Å (C–C–C 118 to 120°)", "C9": "2 H at 1.09 Å (111° apart), 1 C at 1.50 Å and 1 Br at 1.99 Å (C–C–Br 112°)", "H1": "1 N at 1.01 Å, facing 1 O at 2.59 Å (N–H···O 128°)", "H2, H3, H4, H5, H6, H7, H8, H9, H10 and H11": "1 C at 1.08 to 1.10 Å", "O1 and O2": "1 N at 1.23 to 1.24 Å", "N1": "1 H at 1.01 Å and 2 C at 1.36 and 1.38 Å (C–N–C 110°)", "N2": "2 O at 1.23 and 1.24 Å (123° apart) and 1 C at 1.44 Å", "Br": "1 C at 1.99 Å"}, "lowest_mixture_of_other_formulas": [{"formula": "C", "share_of_atoms": 0.407}, {"formula": "NH3·H2O", "space_group": "Pbca", "share_of_atoms": 0.259, "formation_energy_eV_per_atom": -0.675}, {"formula": "NH4Br", "space_group": "P-43m", "share_of_atoms": 0.222, "formation_energy_eV_per_atom": -0.6, "structure_is_from": "the Materials Project"}, {"formula": "H2O", "space_group": "R-3", "share_of_atoms": 0.111, "formation_energy_eV_per_atom": -1.067, "structure_is_from": "the Materials Project"}], "energy_above_that_mixture_meV_per_atom": 329}, "structure": {"cell": {"a": 5.089, "b": 16.326, "c": 6.547, "beta": 108.14}, "sites": [["C", "2a", 0.0404, 0, 0.3394], ["C", "2a", 0.1236, 0.914, 0.4051], ["C", "2a", 0.1017, 0.0436, 0.1817], ["C", "2a", 0.1258, 0.5529, 0.5762], ["C", "2a", 0.1208, 0.3542, 0.6524], ["C", "2a", 0.1557, 0.6285, 0.6916], ["C", "2a", 0.2496, 0.5441, 0.4163], ["C", "2a", 0.3082, 0.6939, 0.6502], ["C", "2a", 0.3017, 0.3574, 0.8827], ["C", "2a", 0.4004, 0.61, 0.3775], ["C", "2a", 0.4301, 0.6844, 0.4906], ["H", "2a", 0.0215, 0.1655, 0.0699], ["H", "2a", 0.0471, 0.2918, 0.6104], ["H", "2a", 0.2282, 0.911, 0.5789], ["H", "2a", 0.2243, 0.0272, 0.0799], ["H", "2a", 0.2731, 0.894, 0.3264], ["H", "2a", 0.2567, 0.3691, 0.5562], ["H", "2a", 0.2325, 0.4884, 0.3233], ["H", "2a", 0.335, 0.7502, 0.7418], ["H", "2a", 0.3853, 0.4179, 0.9341], ["H", "2a", 0.4637, 0.3113, 0.9179], ["H", "2a", 0.4449, 0.2326, 0.5448], ["O", "2a", 0.341, 0.1593, 0.8301], ["O", "2a", 0.4532, 0.0308, 0.8558], ["N", "2a", 0.016, 0.6204, 0.8369], ["N", "2a", 0.4569, 0.0997, 0.7794], ["Br", "2a", 0.0909, 0.3315, 0.0842]], "relaxed_in": "r²SCAN+rVV10", "before_relaxation": {"source": "a measured one from the Crystallography Open Database", "space_group": "P2_1", "cell": {"a": 5.233, "b": 16.766, "c": 6.613, "beta": 106.98}, "sites": [["C", "2a", 0.0321, 0, 0.3368], ["C", "2a", 0.1022, 0.9151, 0.3995], ["C", "2a", 0.1036, 0.0423, 0.1862], ["C", "2a", 0.1262, 0.5529, 0.5791], ["C", "2a", 0.1384, 0.3586, 0.662], ["C", "2a", 0.1421, 0.6268, 0.6881], ["C", "2a", 0.255, 0.5458, 0.4233], ["C", "2a", 0.2868, 0.6916, 0.6466], ["C", "2a", 0.3001, 0.3624, 0.8907], ["C", "2a", 0.3937, 0.6108, 0.3827], ["C", "2a", 0.4124, 0.6835, 0.4908], ["H", "2a", 0.026, 0.1493, 0.07], ["H", "2a", 0.082, 0.2993, 0.616], ["H", "2a", 0.187, 0.9113, 0.569], ["H", "2a", 0.23, 0.0273, 0.107], ["H", "2a", 0.245, 0.8933, 0.326], ["H", "2a", 0.254, 0.3713, 0.572], ["H", "2a", 0.262, 0.4973, 0.363], ["H", "2a", 0.271, 0.7443, 0.723], ["H", "2a", 0.345, 0.4163, 0.931], ["H", "2a", 0.449, 0.3363, 0.917], ["H", "2a", 0.493, 0.2273, 0.542], ["O", "2a", 0.3563, 0.1615, 0.8239], ["O", "2a", 0.4514, 0.0365, 0.8484], ["N", "2a", 0.0004, 0.618, 0.8303], ["N", "2a", 0.4624, 0.1029, 0.7739], ["Br", "2a", 0.0943, 0.3313, 0.0816]]}}, "measured": ["The calculation began from the structure of COD 2008183 (Garcia et al., Acta Crystallographica C, 1999, doi:10.1107/S0108270199099783)."], "notes_on_the_results": {"notes": ["DFT reaches this structure both by itself and after a learned potential has taken the relaxation's first steps. No distortion of lower symmetry was looked for, except any that an order of spins or orbitals brings, so the crystal may be unstable against one.", "Its volume ends 7% smaller than in the measured structure from which it began. The calculation leaves out thermal and zero-point expansion.", "The strongest bonds, judged by their lengths, form separate C₁₁H₁₁O₂N₂Br groups, and the shortest contact between those is H–O at 2.14 Å. Between atoms other than H it is N–N at 3.07 Å.", "No moments survive from a start with parallel spins.", "The band gap is direct, at the zone-boundary point k = (0.5, 0, 0). Here k is in the reciprocal axes of the conventional cell.", "In our tests on crystals of molecules, so narrow a gap in r²SCAN+rVV10 was typically 25 to 40% narrower than HSE06's, which may itself be too narrow."]}, "run_times": {"relaxation_and_ground_state": ["The learned potential PET-MAD, first guess at the structure, which DFT may not use (54 atoms): 27 s on 4 vCPUs (AMD EPYC).", "r²SCAN+rVV10 single point, 2 runs (54 atoms, 20 k-points, spin-polarised): 12 to 20 s each on 16 vCPUs.", "r²SCAN+rVV10 relaxation, 5 runs (54 atoms): from 12 s (10 k-points, 10 steps) to 36 s (80 k-points, 2 steps) on 16 vCPUs, summing to 2.1 min.", "r²SCAN+rVV10 single point with band energies, 2 runs (54 atoms, 20 k-points): 7 s (bands at 5 k-points) and 43 s (bands at 56 k-points) on 16 vCPUs.", "Together these used 58 vCPU-minutes."]}}